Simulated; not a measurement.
{"property": "hyperfine couplings of a paramagnetic defect, as ESR and ENDOR would see them", "host": "hexagonal La₂O₃", "formula": "La2O3", "defect": "Si on a site of La next to Sr on a site of La", "symbol": "Si_La–Sr_La", "charge": 1, "spin_S": "1/2", "method": "Every coupling is calculated by DFT, and not measured, in the plane-wave PAW program VASP 6.6.1 (a patched build), with the tensors as in Szász, Hornos, Marsman and Gali (Phys. Rev. B 88, 075202). Each is under its method's name: the screened hybrid HSE06; DD-PBE0, an unscreened hybrid with a share of 1/ε∞ = 0.225 of exact exchange (with ε∞ from r²SCAN in our DFT code); the meta-GGA r²SCAN; or the GGA PBEsol. With less exact exchange a trapped carrier tends to spread further. The cell has 120 sites, on r²SCAN's lattice from our DFT code, with the Γ point alone, a cutoff of 400 eV and the PAW files La_GW, O, Si_GW and Sr_sv_GW. The starting structure and the spin came from an earlier search over sites, shapes and spins, in r²SCAN and HSE06 in our DFT code. HSE06 relaxed it at that spin, aiming at forces under 0.05 eV/Å. Each method was then made self-consistent at that one structure and spin, from HSE06's orbitals. The contact term includes VASP's perturbative term for the core's polarisation at O, which VASP finds with a GGA's potential in every method. It leaves out the frozen core's polarisation at La, Si and Sr. No quadrupole coupling is given for La, as the field gradient there depends too much on the PAW file or on spin–orbit coupling. The calculation is scalar-relativistic, with no spin–orbit coupling, and so has no g shift and no orbital term. It has no vibrations either. Nuclear spins, moments and abundances are from EasySpin's table, after Stone (IAEA INDC(NDS)-0658 and 0650).", "lab_check": "For nuclei other than transition-metal guests' own, the method passed its check against 73 measured couplings of 45 centres: HSE06's median error in a coupling's size was 7%, with 65 within 30%. DD-PBE0's was 7%, r²SCAN's 10% and PBEsol's 19%. HSE06's median error in 16 measured quadrupole couplings' sizes was 8%, and 58 of 71 centres had the point group of their source's model. Signs weren't checked, and many of the measured values were read from abstracts or from others' tables. Another 8 measured centres have no finished calculation.", "known_error": "In tests in HSE06 on a few centres, the largest coupling of the atom with the most spin changed by up to 7% in a cell twice as large (5 centres, in SiC, AlN, Si₃N₄ and HfO₂), by up to 3% with a higher cutoff and finer grids (9 centres), and by under 1% when relaxed further (10). In the first two of those tests, weaker couplings changed by up to 11% and 6%. All of those were at the Γ point. For five more centres in smaller cells of InGaZnO₄, In₂O₃ and ZnO, three of them at a mean-value point, the higher cutoff and finer grids changed none by over 4%. In narrower gaps the spin reaches further, and the errors are larger: for Se⁺ in Si, in PBEsol, 512 sites on a mesh changed the nearest Si's coupling by about 20%, and a weaker one by over a factor of two. Each PAW file was tested on a few small radicals or free ions, against all-electron X2C in PySCF in the same functional, with the coupling's operator by our own code. Each isotope below has VASP's error in a for the worst test with s-like spin, and for the worst with pure p or d spin, whose a comes from polarisation alone, where there was such a test. Those errors are percentages of the all-electron HSE06 value, and a positive one lies on the side away from zero. With p or d spin, much of r²SCAN's and PBEsol's difference from HSE06 in a is this error in the core's treatment, so b and the atoms' spins compare the functionals more fairly. The field gradients weren't tested in that way. Quadrupole couplings of B, Zn, Ga, Ge and In may be somewhat off. Searching 61 defects again, with three times the random moves, found a lower state at 7 of their 183 stable charges (4%).", "definitions": "Couplings are for H = S·A·I, with the state's whole spin S, and include the sign of the isotope's magnetic moment. The isotropic part a is the contact term. The axial part b is half of the dipolar principal value of largest size, so an axial tensor has a + 2b along its axis and a − b across it. At g = 2, 28.0 MHz splits a line by 1 mT. Vzz is the electric field gradient's principal value of largest size, and η is |Vxx − Vyy|/|Vzz|. In the methods other than HSE06, b and Vzz are from the principal values whose axes lie nearest to HSE06's. An atom's spin is the net spin, in electrons, of all the space that is nearer to it than to any other atom, so a vacancy's is shared among its neighbours. The parts by angular momentum are those within its PAW sphere, which misses much of a diffuse orbital and can take in some of a neighbour's. Places are in Å from the defect's middle. They and the axes are in the Cartesian frame of the primitive cell below. A small v is a vacancy.", "notes": ["The search met a lower state, at this charge or another, in which the host had rearranged further or another defect had formed. That state wasn't taken as a start."], "structure_in_HSE06": {"in_words": "One Si lies 0.81 Å from a 7-fold site of La, with 4 O at 1.65 to 1.67 Å. One Sr lies on a 7-fold site of La, with 6 O at 2.40 to 2.78 Å. Those two atoms are 3.43 Å apart.", "atoms_as_element_x_y_z_spin": ["Si 1.01 -0.56 1.26 0.00", "Sr -1.01 0.56 -1.26 0.00", "O -0.31 0.27 1.79 0.05", "O 1.01 -2.19 1.58 0.00", "O 2.44 0.24 1.55 0.01", "O 0.94 -0.55 -0.40 0.00", "O -2.87 -0.60 -0.28 0.00", "O -0.98 2.79 -0.32 0.00", "O -3.05 1.69 -2.56 0.00", "O 1.12 1.71 -2.61 0.00", "O -0.94 -1.87 -2.60 0.00", "La 2.97 0.55 -1.16 0.00", "La 0.97 -2.86 -1.17 0.00", "O 1.04 1.83 3.69 0.87", "O -0.99 0.53 -4.67 0.00", "La -0.99 2.83 -4.07 0.00", "La -2.96 -0.63 -4.06 0.00", "O 3.33 -1.90 3.71 0.00", "O -1.34 -1.95 3.71 0.00", "La 1.00 -0.58 -4.12 0.00"]}, "spin_on_all_atoms_by_element": {"HSE06": {"La": 0.0, "O": 1.0, "Si": 0.0, "Sr": 0.0}, "DD-PBE0": {"La": 0.0, "O": 1.0, "Si": 0.0, "Sr": 0.0}, "r²SCAN": {"La": -0.01, "O": 1.01, "Si": 0.0, "Sr": 0.0}, "PBEsol": {"La": -0.01, "O": 1.0, "Si": 0.0, "Sr": 0.0}}, "isotopes": {"²⁹Si": {"I": "1/2", "γ/2π_MHz/T": -8.465, "natural_abundance_percent": 4.6832, "tests_on_radicals": {"with s-like spin": {"all_electron_a_in_HSE06_MHz": -416, "VASP's_error_percent": {"HSE06": 1, "r²SCAN": -5, "PBEsol": 2}}, "with pure p spin": {"all_electron_a_in_HSE06_MHz": -145, "VASP's_error_percent": {"HSE06": 3, "r²SCAN": -15, "PBEsol": 8}}, "VASP's_error_in_b_in_HSE06_percent": -1}}, "⁸⁷Sr": {"I": "9/2", "γ/2π_MHz/T": -1.851, "Q_barn": 0.305, "natural_abundance_percent": 7.0, "tests_on_radicals": {"with s-like spin": {"all_electron_a_in_HSE06_MHz": -405, "VASP's_error_percent": {"HSE06": -2, "r²SCAN": 24, "PBEsol": -1}}, "VASP's_error_in_b_in_HSE06_percent": 8}}, "¹⁷O": {"I": "5/2", "γ/2π_MHz/T": -5.774, "Q_barn": -0.0256, "natural_abundance_percent": 0.038, "tests_on_radicals": {"with s-like spin": {"all_electron_a_in_HSE06_MHz": -275, "VASP's_error_percent": {"HSE06": 3, "r²SCAN": 15, "PBEsol": 6}}, "with pure p spin": {"all_electron_a_in_HSE06_MHz": -58.8, "VASP's_error_percent": {"HSE06": 5, "r²SCAN": 69, "PBEsol": 19}}, "VASP's_error_in_b_in_HSE06_percent": 2}}, "¹³⁹La": {"I": "7/2", "γ/2π_MHz/T": 6.061, "Q_barn": 0.2, "natural_abundance_percent": 99.91, "tests_on_radicals": {"with pure d spin": "none", "with s-like spin": {"all_electron_a_in_HSE06_MHz": 2920, "VASP's_error_percent": {"HSE06": -8, "r²SCAN": -11, "PBEsol": -17}}, "VASP's_error_in_b_in_HSE06_percent": -2}}}, "about_the_shells": "No symmetry was imposed on the runs. The approximate point group has those of the crystal's operations that keep the nearby atoms within 0.07 Å (0.2 Å in a flexible network, if its bonds match), and the main spins and their couplings within 15%, in HSE06 or on a mesh if one was run. Spins and tensors are averaged over it, since the supercell and its k-point often have less symmetry than the defect. Where they split like nuclei by more than that, the group found is too low. A shell is the nuclei of one element that lie about as far from the defect's middle and whose principal values match within about 5% of the largest, by symmetry or by chance. Its values are their mean, and its place, neighbours and axis are those of one of them. Only the defect's own atoms, those with the most spin and the most strongly coupled are given, and none that lies nearly as close to the defect's image in the next cell. The values are for one frozen structure, whose spin can be gathered on fewer atoms than ESR finds. A real centre that hops or tunnels between like distortions shows their average, and one on another of the host's sites may differ.", "approximate_point_group": "C1", "shells": [{"nucleus": "²⁹Si", "count": 1, "role": "the defect's own", "place_Å": "1.01 -0.56 1.26", "from_the_nearest_atom_with_the_most_spin_Å": 3.4, "neighbours": "4 O at 1.65 to 1.67 Å", "spin_on_each_atom": {"HSE06": -0.001, "DD-PBE0": 0.0, "r²SCAN": 0.0, "PBEsol": 0.001}, "spin_in_its_sphere_in_HSE06": {"p": -0.001, "d": 0.001}, "isotropic_a_MHz": {"HSE06": 2.68, "DD-PBE0": 2.76, "r²SCAN": 3.86, "PBEsol": 4.09}, "axial_b_MHz": {"HSE06": -0.43, "DD-PBE0": -0.43, "r²SCAN": -0.42, "PBEsol": -0.33}, "principal_values_in_HSE06_MHz": [3.24, 3.0, 1.82], "axis_of_b_in_HSE06": "0.01 0.73 0.68"}, {"nucleus": "⁸⁷Sr", "count": 1, "role": "the defect's own", "place_Å": "-1.01 0.56 -1.26", "from_the_nearest_atom_with_the_most_spin_Å": 5.51, "neighbours": "6 O at 2.40 to 2.78 Å", "spin_on_each_atom": {"HSE06": 0.0, "DD-PBE0": 0.0, "r²SCAN": 0.0, "PBEsol": 0.0}, "isotropic_a_MHz": {"HSE06": 0.09, "DD-PBE0": 0.07, "r²SCAN": 0.25, "PBEsol": 0.3}, "axial_b_MHz": {"HSE06": -0.04, "DD-PBE0": -0.04, "r²SCAN": -0.05, "PBEsol": -0.07}, "principal_values_in_HSE06_MHz": [0.13, 0.12, 0.0], "quadrupole_coupling_eQVzz/h_MHz": {"HSE06": 82.3, "DD-PBE0": 82.3, "r²SCAN": 84.7, "PBEsol": 78.8}, "η_in_HSE06": 0.09}, {"nucleus": "¹⁷O", "count": 1, "role": "the one with the most spin in HSE06", "place_Å": "1.04 1.83 3.69", "neighbours": "5 La at 2.61 to 2.81 Å and 3 O at 2.80 to 2.98 Å", "spin_on_each_atom": {"HSE06": 0.875, "DD-PBE0": 0.866, "r²SCAN": 0.796, "PBEsol": 0.612}, "spin_in_its_sphere_in_HSE06": {"s": 0.012, "p": 0.691}, "isotropic_a_MHz": {"HSE06": -43.7, "DD-PBE0": -42.2, "r²SCAN": -90.8, "PBEsol": -23.4}, "core's_part_of_a_in_HSE06_MHz": 108, "axial_b_MHz": {"HSE06": -126, "DD-PBE0": -125, "r²SCAN": -116, "PBEsol": -86.7}, "principal_values_in_HSE06_MHz": [-295, 82.2, 81.6], "axis_of_b_in_HSE06": "0.20 0.63 0.75", "quadrupole_coupling_eQVzz/h_MHz": {"HSE06": -15.5, "DD-PBE0": -15.3, "r²SCAN": -14.0, "PBEsol": -9.93}, "η_in_HSE06": 0.01}, {"nucleus": "¹³⁹La", "count": 1, "place_Å": "0.98 4.03 5.09", "from_the_nearest_atom_with_the_most_spin_Å": 2.61, "neighbours": "7 O at 2.33 to 2.69 Å", "spin_on_each_atom": {"HSE06": 0.014, "DD-PBE0": 0.014, "r²SCAN": 0.013, "PBEsol": 0.013}, "spin_in_its_sphere_in_HSE06": {"s": 0.001, "p": 0.012, "d": -0.002, "f": 0.003}, "isotropic_a_MHz": {"HSE06": 11.0, "DD-PBE0": 7.62, "r²SCAN": 15.4, "PBEsol": -16.4}, "axial_b_MHz": {"HSE06": 30.5, "DD-PBE0": 30.7, "r²SCAN": 32.3, "PBEsol": 28.8}, "principal_values_in_HSE06_MHz": [72.0, -19.6, -19.5], "axis_of_b_in_HSE06": "0.00 0.85 0.53"}, {"nucleus": "¹⁷O", "count": 1, "place_Å": "-0.31 0.27 1.79", "from_the_nearest_atom_with_the_most_spin_Å": 2.8, "neighbours": "1 Si at 1.65 Å and 2 La at 2.62 to 2.73 Å", "spin_on_each_atom": {"HSE06": 0.054, "DD-PBE0": 0.057, "r²SCAN": 0.076, "PBEsol": 0.1}, "spin_in_its_sphere_in_HSE06": {"s": 0.002, "p": 0.049}, "isotropic_a_MHz": {"HSE06": -11.4, "DD-PBE0": -11.2, "r²SCAN": -15.7, "PBEsol": -9.45}, "core's_part_of_a_in_HSE06_MHz": 8.02, "axial_b_MHz": {"HSE06": -9.67, "DD-PBE0": -10.2, "r²SCAN": -12.9, "PBEsol": -15.6}, "principal_values_in_HSE06_MHz": [-30.7, -1.85, -1.53], "axis_of_b_in_HSE06": "0.45 0.48 0.76", "quadrupole_coupling_eQVzz/h_MHz": {"HSE06": -2.92, "DD-PBE0": -2.87, "r²SCAN": -2.52, "PBEsol": -2.33}, "η_in_HSE06": 0.59}, {"nucleus": "¹³⁹La", "count": 1, "place_Å": "2.97 2.80 2.07", "from_the_nearest_atom_with_the_most_spin_Å": 2.7, "neighbours": "7 O at 2.35 to 2.70 Å", "spin_on_each_atom": {"HSE06": -0.004, "DD-PBE0": -0.004, "r²SCAN": -0.005, "PBEsol": -0.005}, "spin_in_its_sphere_in_HSE06": {"p": -0.001, "d": -0.002}, "isotropic_a_MHz": {"HSE06": -13.5, "DD-PBE0": -13.2, "r²SCAN": -14.3, "PBEsol": -11.1}, "axial_b_MHz": {"HSE06": -1.68, "DD-PBE0": -1.67, "r²SCAN": -1.84, "PBEsol": -1.7}, "principal_values_in_HSE06_MHz": [-16.8, -12.5, -11.1], "axis_of_b_in_HSE06": "-0.62 -0.28 0.73"}, {"nucleus": "¹⁷O", "count": 1, "place_Å": "2.92 2.73 5.68", "from_the_nearest_atom_with_the_most_spin_Å": 2.88, "neighbours": "4 La at 2.37 to 2.45 Å", "spin_on_each_atom": {"HSE06": 0.032, "DD-PBE0": 0.034, "r²SCAN": 0.048, "PBEsol": 0.074}, "spin_in_its_sphere_in_HSE06": {"s": 0.001, "p": 0.03}, "isotropic_a_MHz": {"HSE06": -4.5, "DD-PBE0": -4.38, "r²SCAN": -7.31, "PBEsol": -4.13}, "core's_part_of_a_in_HSE06_MHz": 4.87, "axial_b_MHz": {"HSE06": -5.85, "DD-PBE0": -6.21, "r²SCAN": -8.21, "PBEsol": -11.5}, "principal_values_in_HSE06_MHz": [-16.2, 1.39, 1.31], "axis_of_b_in_HSE06": "0.51 0.45 0.73", "quadrupole_coupling_eQVzz/h_MHz": {"HSE06": -0.81, "DD-PBE0": -0.85, "r²SCAN": -1.04, "PBEsol": -1.49}, "η_in_HSE06": 0.12}, {"nucleus": "¹³⁹La", "count": 1, "place_Å": "2.99 0.42 5.06", "from_the_nearest_atom_with_the_most_spin_Å": 2.77, "neighbours": "7 O at 2.34 to 2.77 Å", "spin_on_each_atom": {"HSE06": -0.005, "DD-PBE0": -0.005, "r²SCAN": -0.006, "PBEsol": -0.005}, "spin_in_its_sphere_in_HSE06": {"p": -0.001, "d": -0.002}, "isotropic_a_MHz": {"HSE06": -13.1, "DD-PBE0": -12.9, "r²SCAN": -14.4, "PBEsol": -10.6}, "axial_b_MHz": {"HSE06": -0.93, "DD-PBE0": -0.93, "r²SCAN": -1.16, "PBEsol": -0.76}, "principal_values_in_HSE06_MHz": [-15.0, -12.8, -11.6], "axis_of_b_in_HSE06": "0.65 -0.53 0.55"}], "agreement_between_methods": {"about": "Each is against HSE06. The overlap is 1 − Σ|s − s′|/Σ(|s| + |s′|) over all atoms, and is 1 where their spins are the same. The counts and the mean are over the shells above that have a principal value of 5 MHz or more in HSE06, and the mean is of the changes' sizes, in the principal value whose axis lies nearest to that of HSE06's largest. DD-PBE0 has nearly HSE06's share of exact exchange in this host, so their agreement is little test.", "DD-PBE0": {"overlap_of_the_atoms'_spins": 0.99, "shells_with_the_same_sign_of_a": "6 of 6", "same_strongest_shell": true, "mean_change_in_the_largest_principal_value_percent": 3}, "r²SCAN": {"overlap_of_the_atoms'_spins": 0.92, "shells_with_the_same_sign_of_a": "6 of 6", "same_strongest_shell": true, "mean_change_in_the_largest_principal_value_percent": 20}, "PBEsol": {"overlap_of_the_atoms'_spins": 0.74, "shells_with_the_same_sign_of_a": "5 of 6", "same_strongest_shell": true, "mean_change_in_the_largest_principal_value_percent": 35}}, "host_crystal": {"space_group": "P-3m1", "primitive_cell_Å": ["3.9352 0.0000 0.0000", "-1.9676 3.4080 0.0000", "0.0000 0.0000 6.1270"], "supercell_matrix": [[2, 4, 0], [2, -2, 0], [-1, -2, -2]], "nearest_image_Å": 13.6}, "run_times": ["a rough start in PBEsol or PBEsol+U, an HSE06 relaxation, and the couplings in HSE06 and then in the three other methods, in VASP (120 atoms): 12,243 s on 16 vCPUs (AMD EPYC)."]}